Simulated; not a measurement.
{"formula": "Sc3Se3S", "space_group": "I4_132", "property": "relaxed structure and formation energy", "method": {"name": "r²SCAN", "program": "dft", "known_error": "On compounds other than oxides and halides in our tests, it missed measured formation enthalpies by 0.06 eV per atom and volumes by 1.6% on average. Its competing phases and elements may have used any of our builds. Put on one zero, their energies agreed within 0.13 meV per atom in nine of ten, but about one magnetic run in fifty ended in another state."}, "notes": ["A learned potential took the relaxation's first steps, and DFT finished it. No distortion of lower symmetry was looked for, except any that an order of spins or orbitals brings, so the crystal may be unstable against one.", "The hull is built from a list of measured and predicted phases of these elements, in the same method. Most of those were relaxed by a learned potential and then loosely by DFT, which in a few left the potential's cell as it was.", "In our tests the cohesive energies of 22 transition metals missed by 0.4 eV per atom on average, and a compound carries its elements' errors in proportion.", "The states at the Fermi level are averaged over about 0.1 eV.", "The formation energy is relative to hcp Sc (ferromagnetic in r²SCAN, unlike the real metal; the moments lower that metal by about 40 meV per Sc atom), trigonal Se and orthorhombic S₈.", "Our list of phases has no other structure of this formula, so none was compared."], "structure": {"cell": {"a": 10.724}, "sites": [["Sc", "24g", 0.125, 0.1259, 0.3759], ["Se", "24h", 0.125, 0.3744, 0.8756], ["S", "8a", 0.125, 0.125, 0.125]], "relaxed_in": "r²SCAN", "before_relaxation": {"source": "a calculated one from the Alexandria database", "space_group": "I4_132", "cell": {"a": 10.736}, "sites": [["Sc", "24g", 0.125, 0.1253, 0.3753], ["Se", "24h", 0.125, 0.3755, 0.8745], ["S", "8a", 0.125, 0.125, 0.125]]}}, "values": {"formation_energy_eV_per_atom": -2.004, "energy_above_hull_meV_per_atom": 28, "cohesive_energy_eV_per_atom": 5.23, "band_gap_eV": 0.0, "states_at_fermi_level_per_eV_per_atom": 0.42, "unenhanced_sommerfeld_coefficient_mJ_per_K2_per_mol_of_atoms": 0.98, "density_g_per_cm3": 4.35, "volume_Å3_per_atom": 22.02, "magnetic_order": "none", "dimensions_of_bonding": 3, "is_polar": false, "nearest_neighbours_Å": {"Sc–Se": 2.67, "Sc–S": 2.69}, "neighbours": {"Sc": "4 Se at 2.67 Å and 2 S at 2.69 Å [ScSe₄S₂ octahedron]", "Se": "4 Sc at 2.67 Å", "S": "6 Sc at 2.69 Å"}, "shortest_distances_of_other_pairs_Å": {"Sc–Sc": 3.78}, "lowest_mixture_of_other_formulas": [{"formula": "Sc3Se4", "space_group": "C2/m", "share_of_atoms": 0.5, "formation_energy_eV_per_atom": -1.966, "structure_is_by_analogy": true}, {"formula": "Sc5S6", "space_group": "C2/m", "share_of_atoms": 0.262, "formation_energy_eV_per_atom": -2.213, "structure_is_from": "Alexandria"}, {"formula": "Sc2Se3", "space_group": "Fddd", "share_of_atoms": 0.238, "formation_energy_eV_per_atom": -1.97, "structure_is_from": "the Materials Project"}], "energy_above_that_mixture_meV_per_atom": 28}, "notes_on_the_results": {"notes": ["Through its 4 Se and 2 S, Sc shares edges with 9 Sc, and corners with 4 Sc (Sc–Se/S–Sc 179 to 180°).", "No lower state came from starting with parallel spins.", "Its Fermi level lies about 0.9 eV above a gap of about 0.8 eV, with 4 electrons between them for every 28 atoms."]}, "run_times": {"relaxation_and_ground_state": ["The learned potential PET-MAD, first guess at the structure, which DFT may not use (28 atoms): 10 s on 4 vCPUs (AMD EPYC).", "r²SCAN single point, 5 runs (28 atoms): from 14 s (4×4×4 k-mesh, light settings) to 44 s (4×4×4 k-mesh, spin-polarised, light settings) on 4 vCPUs, summing to 2.5 min.", "r²SCAN relaxation (28 atoms, 4×4×4 k-mesh, 4 steps): 38 s on 4 vCPUs (Intel Xeon Platinum 8488C).", "r²SCAN single point with band energies (28 atoms, 5×5×5 k-mesh, bands at 32 k-points): 56 s on 4 vCPUs (AMD EPYC 9R45).", "Together these used 17 vCPU-minutes."]}}